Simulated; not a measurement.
{"formula": "Y3NiPd2In3", "space_group": "P-62m", "property": "electric field gradients and quadrupole couplings", "method": {"name": "r²SCAN", "program": "our DFT code", "known_error": "In our tests on 74 crystals, 83 quadrupole couplings of various elements lay typically 10% from the measured ones, and within 25% four times in five, though small ones can be far off."}, "notes": ["The gradients are for atoms at rest. Vzz is the tensor's principal value of largest size. A coupling is the size of eQVzz/h, for the isotope's tabulated quadrupole moment Q (Stone, IAEA, INDC(NDS)-0833, 2021).", "Spin–orbit coupling is left out, which can move the gradients at and beside In. In our tests it moved some heavy elements' by next to nothing, and Bi's in Bi₂Se₃ by over half.", "The gradient at Pd is what is left of large parts that cancel. In our repeats of gradients over 0.3 × 10²¹ V/m² that passed our other checks, our DFT code's and VASP's sizes differed by over a quarter at 3 of 36 sites of Pd and 12 of 55 of Pt.", "The gradient at Ni is less sure than the known error says. In our repeats of gradients over 0.3 × 10²¹ V/m² that passed our other checks, our DFT code's and VASP's sizes differed by over a quarter at 17 of 48 sites of Ni and 12 of 44 of Ir, against 4% of all others."], "caution": "Some of these results are doubtful; see the notes after them.", "structure": {"cell": {"a": 7.636, "c": 3.765}, "sites": [["Y", "3f", 0.4081, 0, 0], ["Ni", "1a", 0, 0, 0], ["Pd", "2d", "1/3", "2/3", 0.5], ["In", "3g", 0.7521, 0, 0.5]], "relaxed_in": "r²SCAN", "starting_structure": "a guess, made by putting other elements into another crystal's structure, and relaxing or resizing it with learned potentials"}, "values": {"sites": {"Y": {"Vzz_1e21_V_per_m2": 2.27, "asymmetry": 0.34}, "Ni": {"Vzz_1e21_V_per_m2": 3.1, "asymmetry": 0.0, "isotope": "61Ni", "quadrupole_coupling_size_MHz": 12.1, "highest_NQR_line_MHz": 6.07}, "Pd": {"Vzz_1e21_V_per_m2": 14.0, "asymmetry": 0.0, "isotope": "105Pd", "quadrupole_coupling_size_MHz": 223, "highest_NQR_line_MHz": 66.9}, "In": {"Vzz_1e21_V_per_m2": -3.18, "asymmetry": 0.45, "Vzz_axis": "at right angles to c", "isotope": "115In", "quadrupole_coupling_size_MHz": 59.4, "highest_NQR_line_MHz": 9.74}}}, "ground_state": {"method": "r²SCAN", "program": "our DFT code", "energy_above_hull_meV_per_atom": 0, "magnetic_order": "none"}, "notes_on_the_results": {"notes": ["At In, a coarser mesh of k-points changes the gradient by 7%.", "By Löwdin's projections, In's p orbital along the axis of Vzz holds 0.88 electrons, and the two across it 0.79 each on average. These counts move charge from anions to cations, so they compare only between sites with like neighbours, and to about 0.03 electron. In our tests an imbalance of under 0.2 electron followed the gradient poorly.", "At Y, Ni and Pd, a coarser mesh of k-points may change the gradient by up to a quarter, or by 0.04 × 10²¹ V/m² where it is small."]}, "run_times": {"this_property": ["Our DFT code, r²SCAN single point with electric field gradients (9 atoms, 2,662 k-points): 27 s on 16 vCPUs (AMD EPYC).", "Our DFT code, r²SCAN single point with electric field gradients (9 atoms, 1,377 k-points): 52 s on 4 vCPUs (AMD EPYC).", "Our DFT code, r²SCAN single point (9 atoms, 637 k-points): 40 s on 4 vCPUs (AMD EPYC).", "Together these used 13 vCPU-minutes."]}}